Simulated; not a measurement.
{"formula": "KEu(SO4)2", "space_group": "P-3m1", "property": "band gap", "method": {"name": "HSE06, without phonons or spin–orbit coupling", "program": "dft", "known_error": "We have no test on trivalent europium, whose empty 4f level may set the gap, and in our tests on three chalcogenides of divalent europium, whose gaps start from 4f levels, HSE06 was 1 to 1.5 eV narrower than the measured gap."}, "notes": ["The least direct gap is taken within one spin.", "HSE06 with spin–orbit coupling isn't set up here for magnets.", "Spin–orbit coupling, which is left out, splits a partly filled f shell, and may change this gap markedly.", "The remaining notes are on the crystal's structure and ground state.", "r²SCAN puts Eu's filled 4f levels too high, which narrows the gap of a compound of divalent Eu or closes it, and its volume can be 5% too small. It also binds trivalent Eu too weakly, by about 0.6 eV for each Eu atom beyond its usual error, in our test against measurement.", "r²SCAN can choose the wrong magnetic order, or give one to a crystal that really has none."], "caution": "The crystal's structure or ground state is in some doubt; see the notes after the results.", "values": {"band_gap_eV": 2.84, "gap_type": "indirect, but nearly direct", "valence_top_at": "L", "conduction_bottom_at": "A", "least_direct_gap_eV": 2.87, "least_direct_gap_at": "Γ", "band_gap_with_spin_orbit_eV": null}, "structure": {"cell": {"a": 5.48, "c": 7.684}, "sites": [["K", "1a", 0, 0, 0], ["Eu", "1b", 0, 0, 0.5], ["S", "2d", "1/3", "2/3", 0.2417], ["O", "2d", "1/3", "2/3", 0.0537], ["O", "6i", 0.1869, 0.8131, 0.311]], "relaxed_in": "r²SCAN", "starting_structure": "a calculated one, made by putting other elements into a structure from the Materials Project or the Crystallography Open Database and relaxing it with the learned potential PET-OMat"}, "ground_state": {"method": "r²SCAN", "program": "dft", "energy_above_hull_meV_per_atom": 44, "band_gap_eV": 0.46, "magnetic_order": "ferromagnetic", "kind_of_order_is_decided_in_this_method": false}, "notes_on_the_results": {"notes": ["Both edges belong to the majority spin.", "The remaining notes are on the crystal's structure and ground state.", "The crystal lies 44 meV per atom above another structure of this formula, one built by analogy with a form of KNdS₂O₈, in space group P-1.", "Its Eu has a moment of about 6 μB, which marks it as trivalent, or nearly so. The real trivalent ion has no moment in its ground state, since its orbital moment, which is left out here, cancels its spin. r²SCAN also puts its one empty majority-spin 4f level at or just above the Fermi level, which closes any real gap or makes it far too narrow.", "The magnetic order is undecided, since the lowest states are too close to rank with confidence."]}, "run_times": {"this_property": ["HSE06 single point with band energies (12 atoms, 36 k-points, bands at 4 k-points, spin-polarised): 43 s on 16 vCPUs (Intel Xeon)."]}}